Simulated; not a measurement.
{"material": "amorphous SiO₂/largely crystalline HfO₂ with an oxide layer of 50% Dy and 50% Ge", "family": "dipole layers between amorphous silica and largely crystalline hafnia", "design": {"dopant": "Ge", "codopant": "Dy", "share": 50}, "added_cations_1e14_per_cm2": {"Dy": 3.63, "Ge": 3.63}, "method": "Learned potentials made this structure. NEP89 quenched the two films, and PET-MAD relaxed them, and then, with every mass set to 25 u, melted the middle of the stack at 5000 K, held it at 3200 K for 4.5 ps, cooled it to 1400 K in 9 ps and then to 100 K, and relaxed it. r²SCAN in our DFT code at 500 eV (PAW, Γ point, dipole correction) then relaxed it for up to 12 steps, towards 0.12 eV/Å. Atoms tagged 0 stayed where the potentials put them, and those tagged 2 moved as one body. The undoped stacks' and crystalline oxides' values were calculated beforehand in our DFT code, with the same PAW files. A threshold shift is the vacuum step of a blank, which is the same stack with a layer of HfO₂, less this stack's. The learned potential is poor for open 4f shells, so it melted Y in place of Dy, and only the DFT relaxation tells the two apart. There Dy is trivalent, with its 4f electrons held in the core, so their levels are left out of the gap.", "check_against_measurements": "This method missed its check: for six elements, differences between mean shifts were 0.32 V off, where 0.25 was allowed and predicting no change gives 0.44. That supports a large change's direction, and not its size. The other quantities are unchecked. Measured with Dy alone, in other stacks: about −0.25 V from a 1 nm cap, of which an unknown share reached the interface (Van Elshocht et al., Journal of Vacuum Science and Technology B 27, 209, 2009). No measured shift was compared for Ge.", "limits": "There is no silicon channel, gate metal or fixed charge, and the layer was put at the interface by hand. The potentials have no explicit long-range electrostatics. PET-MAD's energies favour large dipoles more than r²SCAN's do, so it probably exaggerates differences between layers. The slab's free faces can set its gap. The melt's height is fixed by an assumed volume for each oxide, which the added thickness mostly repeats.", "note": "This is one small glass. Its step scatters from glass to glass by 0.6 to 1.2 V, depending on the layer, so only the mean of many is a prediction. A state's shares are as our DFT code divides it among the atoms, and another division would give other shares.", "caution": "Some of these results are doubtful; see the notes after them.", "zero_of_the_shifts": "The blank only adds HfO₂ to HfO₂, which should shift nothing, yet its vacuum step lies 0.26 ± 0.05 V from that of the stack with no layer, for an unknown cause. So the zero of these shifts is unsure by about that much, and those from the blank were mostly more negative than the measured ones. This layer's mean shift is negative from the blank and positive from the stack with no layer, so the calculation doesn't show which way it moves a threshold.", "threshold_shift_of_all_cells_V": {"mean": -0.188, "standard_error": 0.068, "cells": 127, "mean_from_the_stack_with_no_layer": 0.074}, "r2SCAN": {"vacuum_step_hafnia_less_silica_eV": -1.513, "slab_gap_eV": 4.146, "highest_filled_state_shares": {"Si": 0.02, "O": 0.94, "Hf": 0.02, "Dy": 0.02, "Ge": 0.0}, "lowest_empty_state_shares": {"Si": 0.0, "O": 0.52, "Hf": 0.29, "Dy": 0.02, "Ge": 0.17}, "threshold_shift_V": -0.27, "largest_force_left_eV_per_angstrom": 0.07, "dopants": {"Dy": {"effective_coordination_number": 5.02, "oxygen_bond_angstrom": 2.231, "share_of_its_oxygens_on_Si": 0.21, "share_of_its_oxygens_on_Hf": 0.79}, "Ge": {"effective_coordination_number": 4.47, "oxygen_bond_angstrom": 1.801, "share_of_its_oxygens_on_Si": 0.26, "share_of_its_oxygens_on_Hf": 0.84}}, "Si_O_Si_bridges": 43, "oxygens_on_one_Si": 10, "O_O_bonds": 0}, "structure_from_the_learned_potentials": {"cell_angstrom": [10.5, 10.5, 29.0], "elements": "Si Si Si O O Si O Si O O O O O Si O Si O Si O O O Si O O Si O O O O O Si Si Si O Si Si O Si O O O O Si O Si O O O O O Si Si O O O Si Si O O O Si O O Si O O O O O O O O O O Hf O Hf Hf Hf O O Hf O O O O O O Hf Hf O Hf Hf O O Hf Hf O O Hf Hf Hf O O O Hf O Hf O Hf Hf O O O O O Hf O O Hf O O O O O O O O O O Hf O O O O O Hf O O Hf O O O Hf Dy Ge O O O Ge Dy Ge O Dy Dy O O O O O O O Ge O O O", "tags": "0111111110000101010111011111001000110011111001111100000000010000100101112111222211211221122121221212212121112212111211221111212112112221212222211111111111111111111111", "positions_angstrom": [[6.223, 4.49, 6.493], [6.332, 4.452, 9.539], [8.395, 2.561, 10.462], [5.253, 0.755, 12.772], [8.475, 9.223, 13.068], [1.202, 5.647, 10.741], [0.905, 5.056, 9.267], [0.068, 4.977, 13.428], [10.128, 3.407, 13.531], [4.187, 0.811, 5.842], [7.568, 8.087, 5.944], [6.368, 3.982, 8.021], [7.666, 4.291, 5.745], [5.545, 6.898, 12.685], [9.73, 7.758, 7.425], [4.294, 1.605, 11.86], [4.166, 2.169, 8.037], [7.914, 6.214, 14.653], [9.373, 4.705, 7.68], [8.658, 1.936, 11.916], [0.199, 0.763, 13.047], [9.588, 1.933, 13.231], [4.89, 8.663, 6.298], [6.856, 10.294, 15.364], [8.505, 9.153, 11.453], [7.231, 5.765, 9.63], [8.119, 7.759, 10.734], [7.351, 10.182, 10.827], [3.679, 10.112, 8.136], [10.27, 10.38, 7.153], [7.48, 0.127, 9.248], [9.988, 9.17, 8.167], [6.169, 7.696, 6.753], [6.127, 0.39, 8.318], [6.815, 7.281, 9.906], [4.082, 4.608, 11.442], [9.416, 6.224, 5.396], [9.2, 7.764, 5.891], [9.674, 3.423, 10.032], [2.525, 4.862, 11.236], [4.757, 7.824, 13.749], [10.077, 9.299, 11.019], [1.022, 8.804, 10.442], [8.571, 9.499, 8.844], [10.389, 3.931, 8.692], [5.672, 7.396, 11.121], [8.28, 1.517, 9.244], [6.996, 3.358, 10.521], [1.412, 7.25, 10.65], [8.71, 2.841, 16.65], [9.216, 4.729, 6.049], [3.746, 9.859, 6.516], [6.428, 7.874, 8.377], [5.076, 3.48, 5.888], [2.205, 9.547, 5.975], [0.645, 10.102, 5.82], [0.906, 2.618, 6.15], [0.977, 9.071, 8.787], [0.717, 1.18, 5.348], [4.847, 4.86, 10.04], [3.995, 2.358, 6.416], [5.842, 6.102, 6.455], [2.51, 2.918, 6.024], [4.596, 0.791, 8.799], [4.579, 3.185, 11.943], [0.59, 2.769, 7.77], [10.373, 3.712, 5.474], [2.053, 9.655, 11.368], [10.183, 8.895, 5.125], [6.946, 6.386, 13.346], [4.429, 1.016, 10.35], [4.504, 5.613, 12.676], [9.738, 4.619, 22.053], [8.179, 0.889, 20.197], [7.87, 4.582, 17.671], [6.12, 0.758, 18.057], [0.989, 0.484, 22.346], [6.238, 8.392, 23.443], [2.734, 3.146, 23.445], [6.238, 9.866, 22.054], [7.424, 5.12, 15.731], [9.686, 2.565, 19.894], [6.237, 1.894, 21.861], [1.15, 2.593, 15.927], [0.482, 8.239, 19.517], [4.486, 1.849, 23.818], [0.988, 1.854, 23.818], [4.562, 1.77, 15.431], [6.256, 2.043, 19.587], [9.738, 3.148, 23.446], [2.739, 9.869, 22.06], [9.56, 6.757, 19.685], [6.235, 3.144, 23.445], [0.996, 5.962, 20.272], [0.988, 7.102, 23.819], [9.741, 8.396, 23.447], [4.55, 9.901, 18.293], [2.738, 1.896, 21.86], [4.466, 8.407, 19.725], [4.488, 0.482, 22.345], [4.485, 5.73, 22.339], [8.693, 9.837, 14.955], [6.241, 7.142, 21.856], [4.575, 5.897, 20.179], [7.984, 1.849, 23.817], [2.065, 9.455, 16.246], [2.524, 3.486, 18.279], [2.69, 1.872, 19.723], [7.989, 7.099, 23.812], [0.987, 5.735, 22.343], [6.213, 7.211, 19.73], [0.984, 4.296, 23.872], [7.901, 3.337, 19.452], [4.532, 3.164, 19.762], [3.832, 4.572, 16.334], [4.486, 4.29, 23.867], [4.495, 4.719, 18.448], [8.706, 6.581, 17.732], [9.744, 1.898, 21.862], [2.738, 8.394, 23.445], [4.417, 0.638, 20.132], [8.187, 8.313, 19.619], [1.919, 7.668, 15.709], [2.581, 5.959, 18.437], [7.986, 4.292, 23.868], [6.091, 3.356, 17.706], [9.74, 9.869, 22.059], [7.868, 5.865, 20.29], [1.106, 3.309, 20.206], [6.237, 4.616, 22.053], [2.49, 7.603, 19.665], [7.922, 7.718, 15.423], [4.489, 7.097, 23.812], [2.736, 7.146, 21.859], [9.748, 7.148, 21.86], [10.205, 1.5, 18.256], [7.986, 5.731, 22.341], [1.02, 0.678, 20.252], [2.735, 4.618, 22.057], [7.988, 0.48, 22.346], [4.49, 9.539, 23.87], [7.986, 9.541, 23.871], [0.99, 9.544, 23.875], [3.084, 2.653, 16.386], [9.68, 9.965, 19.244], [1.821, 0.222, 12.758], [9.416, 5.884, 14.152], [1.517, 5.198, 14.064], [3.138, 1.114, 17.815], [7.789, 8.038, 17.248], [6.633, 1.867, 16.087], [1.332, 4.668, 19.022], [8.83, 9.421, 17.128], [3.173, 6.165, 14.842], [4.878, 9.976, 14.37], [2.51, 9.076, 18.256], [2.513, 10.091, 14.24], [2.721, 1.616, 12.306], [10.052, 4.614, 18.622], [0.058, 5.386, 11.85], [6.194, 8.374, 17.887], [6.212, 5.792, 18.231], [10.196, 1.821, 16.496], [4.074, 9.529, 16.346], [0.099, 0.118, 15.92], [8.722, 1.386, 14.51]]}, "structure_after_r2SCAN": {"cell_angstrom": [10.5, 10.5, 29.0], "elements": "Si Si Si O O Si O Si O O O O O Si O Si O Si O O O Si O O Si O O O O O Si Si Si O Si Si O Si O O O O Si O Si O O O O O Si Si O O O Si Si O O O Si O O Si O O O O O O O O O O Hf O Hf Hf Hf O O Hf O O O O O O Hf Hf O Hf Hf O O Hf Hf O O Hf Hf Hf O O O Hf O Hf O Hf Hf O O O O O Hf O O Hf O O O O O O O O O O Hf O O O O O Hf O O Hf O O O Hf Dy Ge O O O Ge Dy Ge O Dy Dy O O O O O O O Ge O O O", "tags": "0111111110000101010111011111001000110011111001111100000000010000100101112111222211211221122121221212212121112212111211221111212112112221212222211111111111111111111111", "positions_angstrom": [[6.223, 4.49, 6.493], [6.287, 4.45, 9.53], [8.358, 2.574, 10.44], [5.349, 0.826, 12.737], [8.496, 9.175, 13.004], [1.203, 5.659, 10.699], [0.898, 5.073, 9.228], [-0.02, 5.052, 13.338], [10.022, 3.492, 13.386], [4.187, 0.811, 5.842], [7.568, 8.087, 5.944], [6.368, 3.982, 8.021], [7.666, 4.291, 5.745], [5.466, 6.932, 12.583], [9.73, 7.758, 7.425], [4.36, 1.652, 11.845], [4.166, 2.169, 8.037], [7.799, 6.236, 14.523], [9.373, 4.705, 7.68], [8.546, 1.945, 11.906], [0.221, 0.89, 12.773], [9.598, 1.984, 13.118], [4.89, 8.663, 6.298], [6.8, 10.384, 15.166], [8.526, 9.116, 11.397], [7.184, 5.755, 9.648], [8.104, 7.732, 10.697], [7.372, 10.169, 10.813], [3.679, 10.112, 8.136], [10.27, 10.38, 7.153], [7.479, 0.131, 9.239], [9.988, 9.17, 8.167], [6.169, 7.696, 6.753], [6.127, 0.39, 8.318], [6.79, 7.28, 9.884], [4.028, 4.605, 11.392], [9.416, 6.224, 5.396], [9.2, 7.764, 5.891], [9.659, 3.426, 10.033], [2.457, 4.768, 11.205], [4.69, 7.851, 13.65], [10.111, 9.214, 11.009], [1.063, 8.779, 10.413], [8.571, 9.499, 8.844], [10.389, 3.931, 8.692], [5.608, 7.453, 11.036], [8.274, 1.523, 9.229], [6.95, 3.351, 10.498], [1.531, 7.244, 10.613], [8.492, 2.859, 16.474], [9.216, 4.729, 6.049], [3.746, 9.859, 6.516], [6.428, 7.874, 8.377], [5.076, 3.48, 5.888], [2.205, 9.547, 5.975], [0.645, 10.102, 5.82], [0.906, 2.618, 6.15], [0.977, 9.071, 8.787], [0.717, 1.18, 5.348], [4.784, 4.847, 9.986], [3.995, 2.358, 6.416], [5.842, 6.102, 6.455], [2.51, 2.918, 6.024], [4.596, 0.791, 8.799], [4.612, 3.238, 11.952], [0.59, 2.769, 7.77], [10.373, 3.712, 5.474], [2.094, 9.688, 11.27], [10.183, 8.895, 5.125], [6.877, 6.408, 13.187], [4.458, 1.043, 10.343], [4.405, 5.672, 12.576], [9.532, 4.556, 21.771], [7.981, 0.811, 19.92], [7.71, 4.556, 17.454], [5.909, 0.752, 17.788], [0.783, 0.421, 22.064], [6.032, 8.33, 23.161], [2.528, 3.083, 23.164], [6.032, 9.803, 21.772], [7.254, 5.094, 15.516], [9.5, 2.492, 19.603], [6.031, 1.831, 21.579], [0.924, 2.521, 15.634], [0.301, 8.149, 19.28], [4.28, 1.786, 23.536], [0.782, 1.791, 23.536], [4.363, 1.724, 15.227], [6.074, 2.002, 19.323], [9.531, 3.085, 23.164], [2.533, 9.806, 21.778], [9.409, 6.65, 19.413], [6.028, 3.082, 23.163], [0.833, 5.875, 20.002], [0.782, 7.039, 23.537], [9.535, 8.334, 23.165], [4.386, 9.84, 18.073], [2.532, 1.834, 21.578], [4.273, 8.341, 19.513], [4.281, 0.419, 22.063], [4.279, 5.668, 22.057], [8.605, 9.75, 14.884], [6.035, 7.08, 21.574], [4.336, 5.837, 19.901], [7.777, 1.787, 23.535], [1.907, 9.445, 16.061], [2.316, 3.425, 17.99], [2.486, 1.808, 19.429], [7.782, 7.036, 23.53], [0.781, 5.673, 22.061], [5.979, 7.143, 19.466], [0.778, 4.233, 23.59], [7.717, 3.286, 19.242], [4.308, 3.089, 19.481], [3.679, 4.504, 16.102], [4.28, 4.228, 23.585], [4.314, 4.642, 18.17], [8.568, 6.514, 17.474], [9.538, 1.836, 21.58], [2.532, 8.332, 23.163], [4.206, 0.58, 19.866], [7.996, 8.221, 19.238], [1.748, 7.66, 15.522], [2.373, 5.906, 18.131], [7.78, 4.229, 23.586], [5.916, 3.337, 17.509], [9.534, 9.806, 21.777], [7.68, 5.814, 20.005], [0.918, 3.242, 19.917], [6.031, 4.553, 21.771], [2.32, 7.526, 19.408], [7.752, 7.724, 15.309], [4.283, 7.034, 23.53], [2.53, 7.083, 21.577], [9.542, 7.085, 21.578], [9.992, 1.437, 17.948], [7.78, 5.668, 22.059], [0.798, 0.628, 19.971], [2.528, 4.556, 21.775], [7.781, 0.418, 22.064], [4.284, 9.476, 23.588], [7.78, 9.478, 23.589], [0.784, 9.482, 23.594], [2.847, 2.601, 16.103], [9.545, 9.919, 19.012], [1.822, 0.274, 12.62], [9.328, 5.946, 14.07], [1.431, 5.212, 13.982], [2.894, 1.053, 17.52], [7.644, 8.025, 17.186], [6.423, 1.927, 15.848], [1.153, 4.609, 18.731], [8.677, 9.406, 16.981], [3.082, 6.199, 14.736], [4.804, 9.971, 14.254], [2.338, 9.042, 18.065], [2.44, 10.105, 14.101], [2.784, 1.652, 12.27], [9.862, 4.58, 18.382], [0.01, 5.504, 11.773], [5.986, 8.355, 17.67], [5.997, 5.774, 17.961], [9.946, 1.759, 16.166], [3.941, 9.449, 16.163], [0.013, -0.028, 15.75], [8.879, 1.398, 14.491]]}, "notes_on_the_results": {"known_limit": "Where our DFT code holds a lanthanide's 4f shell in the core, it uses pslibrary's PAW files with an added f projector. That projector was set by agreement with VASP, so a repeat in VASP isn't wholly independent. "}, "run_times": ["melt and quench of 2 cells with the learned potential PET-MAD, 64 runs (166 atoms): 1,964 to 5,375 s each on 4 vCPUs (AMD EPYC, Intel Xeon).", "r²SCAN relaxation in our DFT code, 128 runs (166 atoms): 105 to 1,311 s each on 16 vCPUs (AMD EPYC, Intel Xeon).", "HSE06 single point in our DFT code, 4 runs (166 atoms): 472 to 553 s each on 16 vCPUs (AMD EPYC)."]}